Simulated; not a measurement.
{"formula": "Cs2AgLaBr6", "space_group": "Fm-3m", "property": "band gap", "method": {"name": "HSE06, without phonons or spin–orbit coupling, but for the values that name the coupling", "program": "dft"}, "notes": ["The change that spin–orbit coupling makes to the gap is from HSE06 made self-consistent with it."], "values": {"band_gap_eV": 4.66, "gap_type": "indirect", "valence_top_at": "L", "conduction_bottom_at": "Γ", "least_direct_gap_eV": 4.94, "least_direct_gap_at": "L", "band_gap_with_spin_orbit_eV": 4.57, "least_direct_gap_with_spin_orbit_eV": 4.85}, "structure": {"cell": {"a": 11.406}, "sites": [["Cs", "8c", 0.25, 0.25, 0.25], ["Ag", "4a", 0, 0, 0], ["La", "4b", 0.5, 0.5, 0.5], ["Br", "24e", 0.2457, 0, 0]], "relaxed_in": "r²SCAN+rVV10", "starting_structure": "a calculated one from the Alexandria database"}, "ground_state": {"method": "r²SCAN+rVV10", "program": "dft", "energy_above_hull_meV_per_atom": 31, "band_gap_eV": 3.74, "magnetic_order": "none"}, "notes_on_the_results": {"on_the_method": {"known_error": "In our tests on ten ionic halides to which it gave 4 to 6 eV, HSE06 was 1.1 to 2.6 eV narrower than the measured band gap."}}, "run_times": {"this_property": ["HSE06 single point with band energies (10 atoms, 16 k-points, bands at 3 k-points): 17 s on 16 vCPUs (Intel Xeon).", "r²SCAN+SOC single point with band energies (10 atoms, 16 k-points, with a search for the band edges over many further k-points): 7 s on 16 vCPUs (Intel Xeon).", "HSE06+SOC single point with band energies (10 atoms, 16 k-points, bands at 1 k-point): 65 s on 16 vCPUs (Intel Xeon).", "r²SCAN single point, 2 runs (10 atoms): 7 s (3×3×3 k-mesh) and 9 s (5×5×5 k-mesh) on 4 vCPUs (Intel Xeon).", "r²SCAN single point with band energies, 3 runs (10 atoms, 3×3×3 k-mesh): from 18 s (bands at 22 k-points) to 22 s (bands at 13 k-points) on 4 vCPUs (Intel Xeon), summing to 60 s.", "Together these used 29 vCPU-minutes."]}}